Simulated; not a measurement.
{"formula": "Pd5GeSb", "space_group": "P4/mmm", "property": "Bader charges", "method": {"name": "r²SCAN, with Bader's analysis of the density", "program": "our DFT code", "known_error": "In our tests on over 100 crystals, our DFT code's and VASP's mean charges of an element differed by 0.01 e in the median, and by about 0.3 e at most, in perchlorates, where our DFT code's match a calculation with all the electrons."}, "notes": ["A Bader charge is not an oxidation state: in a salt it's usually smaller, and in an alloy it also counts how the atoms share the space.", "Our own script averages the atoms' charges, and gives any maximum of the density on a bond between two like atoms of a non-metal or metalloid to those atoms.", "Electrons between the atoms, as in an electride, count as an atom's unless the density has a maximum there.", "The values leave out spin–orbit coupling."], "structure": {"cell": {"a": 4.022, "c": 7.025}, "sites": [["Pd", "1a", 0, 0, 0], ["Pd", "4i", 0, 0.5, 0.2884], ["Ge", "1b", 0, 0, 0.5], ["Sb", "1c", 0.5, 0.5, 0]], "relaxed_in": "r²SCAN", "starting_structure": "a calculated one, made by putting other elements into a structure from the Materials Project or the Crystallography Open Database and relaxing it with the learned potential PET-OMat"}, "values": {"mean_charges_e": {"Pd": -0.22, "Ge": 0.51, "Sb": 0.57}, "mean_basin_volumes_Å3": {"Pd": 16.7, "Ge": 12.7, "Sb": 17.6}}, "ground_state": {"method": "r²SCAN", "program": "our DFT code", "energy_above_hull_meV_per_atom": 17, "magnetic_order": "none"}, "run_times": {"this_property": ["Our DFT code, r²SCAN single point with Bader charges (7 atoms, 720 k-points): 18 s on 4 vCPUs (AMD EPYC)."]}}